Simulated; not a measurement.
{"formula": "Ba3InSe4Br", "space_group": "I4/mcm", "property": "infrared spectrum", "method": {"name": "r²SCAN+rVV10, from the harmonic vibrations at Γ and the Born charges, with the response to a field in r²SCAN", "program": "dft", "known_error": "In our tests of r²SCAN on 200 measured infrared and Raman lines of 41 crystals, half of the frequencies were within 1.6% and nine in ten within 7%, soft ones worst, but no intensity was compared with a measurement."}, "notes": ["By symmetry, the optical modes are 3A1g + 2B1g + 4B2g + 6Eg, seen in Raman spectra alone; 5A2u + 8Eu, seen in infrared spectra alone; and 2A1u + 3A2g + 3B1u + B2u, seen in neither.", "Only a few kinds of bond are examined in naming a mode's motion, so it may also stretch others.", "The lines are at their harmonic, transverse frequencies. Stability away from Γ wasn't calculated. Intensities are areas, averaged over directions and for a mole of the formula as it's written. A relative one has the largest as 100, and is null where symmetry forbids the line. Brackets give the direction of the field that is absorbed. Only the main shares of the kinetic energy are given.", "The remaining notes are on the crystal's structure and ground state.", "The gap in r²SCAN+rVV10 is typically 20 to 30% too narrow, by our tests."], "caution": "Some of these results are doubtful; see the notes after them.", "values": {"infrared_active_lines": 13, "strongest_line_cm-1": 87, "its_intensity_km_per_mol": 388, "total_intensity_km_per_mol": 1601, "highest_polar_longitudinal_frequency_cm-1": 257, "lines": [{"frequency_cm-1": 39, "symmetry": "A2u (∥ c)", "relative_intensity": 18, "raman_active": false, "kinetic_energy": "Ba 60%, Br 36%"}, {"frequency_cm-1": 41, "symmetry": "A1u", "relative_intensity": null, "raman_active": false, "kinetic_energy": "Br 77%, Se 23%"}, {"frequency_cm-1": 43, "symmetry": "A2g", "relative_intensity": null, "raman_active": false, "kinetic_energy": "Ba 92%"}, {"frequency_cm-1": 46, "symmetry": "Eg", "relative_intensity": null, "raman_active": true, "kinetic_energy": "Ba 42%, In 32%, Se 26%"}, {"frequency_cm-1": 50, "symmetry": "Eg", "relative_intensity": null, "raman_active": true, "kinetic_energy": "Ba 93%"}, {"frequency_cm-1": 53, "symmetry": "Eu (⊥ c)", "relative_intensity": 28, "raman_active": false, "kinetic_energy": "Ba 83%"}, {"frequency_cm-1": 60, "symmetry": "B2u", "relative_intensity": null, "raman_active": false, "kinetic_energy": "Se 100%", "motion": "turns InSe₄ groups"}, {"frequency_cm-1": 61, "symmetry": "Eu (⊥ c)", "relative_intensity": 6, "raman_active": false, "kinetic_energy": "Se 55%, Ba 40%"}, {"frequency_cm-1": 67, "symmetry": "B1g", "relative_intensity": null, "raman_active": true, "kinetic_energy": "Se 63%, Ba 37%", "motion": "bends InSe₄ groups"}, {"frequency_cm-1": 70, "symmetry": "B1u", "relative_intensity": null, "raman_active": false, "kinetic_energy": "Ba 66%, Se 34%"}, {"frequency_cm-1": 72, "symmetry": "A2g", "relative_intensity": null, "raman_active": false, "kinetic_energy": "Se 91%", "motion": "turns InSe₄ groups"}, {"frequency_cm-1": 72, "symmetry": "A2u (∥ c)", "relative_intensity": 0, "raman_active": false, "kinetic_energy": "Br 55%, Ba 28%"}, {"frequency_cm-1": 75, "symmetry": "Eg", "relative_intensity": null, "raman_active": true, "kinetic_energy": "Se 93%", "motion": "turns InSe₄ groups"}, {"frequency_cm-1": 79, "symmetry": "B2g", "relative_intensity": null, "raman_active": true, "kinetic_energy": "Se 39%, In 37%, Ba 24%", "motion": "shifts InSe₄ groups"}, {"frequency_cm-1": 80, "symmetry": "Eu (⊥ c)", "relative_intensity": 0, "raman_active": false, "kinetic_energy": "Se 36%, Ba 28%, Br 18%"}, {"frequency_cm-1": 81, "symmetry": "B1g", "relative_intensity": null, "raman_active": true, "kinetic_energy": "Ba 63%, Se 37%"}, {"frequency_cm-1": 87, "symmetry": "Eu (⊥ c)", "relative_intensity": 100, "raman_active": false, "kinetic_energy": "Se 65%, Ba 28%"}, {"frequency_cm-1": 92, "symmetry": "A2u (∥ c)", "relative_intensity": 58, "raman_active": false, "kinetic_energy": "Se 78%, Ba 17%", "motion": "bends InSe₄ groups"}, {"frequency_cm-1": 92, "symmetry": "Eg", "relative_intensity": null, "raman_active": true, "kinetic_energy": "Se 61%, Ba 33%"}, {"frequency_cm-1": 95, "symmetry": "B1u", "relative_intensity": null, "raman_active": false, "kinetic_energy": "Se 67%, Ba 33%", "motion": "bends InSe₄ groups"}, {"frequency_cm-1": 102, "symmetry": "A1u", "relative_intensity": null, "raman_active": false, "kinetic_energy": "Se 77%, Br 23%", "motion": "bends InSe₄ groups"}, {"frequency_cm-1": 102, "symmetry": "A2g", "relative_intensity": null, "raman_active": false, "kinetic_energy": "Ba 100%"}, {"frequency_cm-1": 103, "symmetry": "Eu (⊥ c)", "relative_intensity": 20, "raman_active": false, "kinetic_energy": "Ba 37%, Br 27%, In 22%"}, {"frequency_cm-1": 104, "symmetry": "A1g", "relative_intensity": null, "raman_active": true, "kinetic_energy": "Ba 89%"}, {"frequency_cm-1": 117, "symmetry": "Eg", "relative_intensity": null, "raman_active": true, "kinetic_energy": "Se 50%, Ba 26%, In 24%", "motion": "bends InSe₄ groups"}, {"frequency_cm-1": 117, "symmetry": "B2g", "relative_intensity": null, "raman_active": true, "kinetic_energy": "Se 89%", "motion": "bends InSe₄ groups"}, {"frequency_cm-1": 120, "symmetry": "A1g", "relative_intensity": null, "raman_active": true, "kinetic_energy": "Se 92%", "motion": "bends InSe₄ groups"}, {"frequency_cm-1": 122, "symmetry": "Eu (⊥ c)", "relative_intensity": 0, "raman_active": false, "kinetic_energy": "Br 72%"}, {"frequency_cm-1": 129, "symmetry": "A2u (∥ c)", "relative_intensity": 12, "raman_active": false, "kinetic_energy": "Ba 50%, In 28%, Se 22%"}, {"frequency_cm-1": 130, "symmetry": "Eu (⊥ c)", "relative_intensity": 19, "raman_active": false, "kinetic_energy": "Br 65%, Ba 28%"}, {"frequency_cm-1": 138, "symmetry": "B2g", "relative_intensity": null, "raman_active": true, "kinetic_energy": "Ba 74%, In 17%"}, {"frequency_cm-1": 215, "symmetry": "B1u", "relative_intensity": null, "raman_active": false, "kinetic_energy": "Se 99%", "motion": "stretches In–Se symmetrically"}, {"frequency_cm-1": 216, "symmetry": "A1g", "relative_intensity": null, "raman_active": true, "kinetic_energy": "Se 97%", "motion": "stretches In–Se symmetrically"}, {"frequency_cm-1": 221, "symmetry": "Eg", "relative_intensity": null, "raman_active": true, "kinetic_energy": "Se 65%, In 34%", "motion": "stretches In–Se antisymmetrically"}, {"frequency_cm-1": 226, "symmetry": "Eu (⊥ c)", "relative_intensity": 86, "raman_active": false, "kinetic_energy": "Se 69%, In 29%", "motion": "stretches In–Se antisymmetrically"}, {"frequency_cm-1": 237, "symmetry": "A2u (∥ c)", "relative_intensity": 64, "raman_active": false, "kinetic_energy": "Se 58%, In 42%", "motion": "stretches In–Se antisymmetrically"}, {"frequency_cm-1": 239, "symmetry": "B2g", "relative_intensity": null, "raman_active": true, "kinetic_energy": "Se 63%, In 37%", "motion": "stretches In–Se antisymmetrically"}]}, "structure": {"cell": {"a": 8.663, "c": 14.992}, "sites": [["Ba", "4a", 0, 0, 0.25], ["Ba", "8h", 0.1506, 0.6506, 0], ["In", "4b", 0, 0.5, 0.25], ["Se", "16l", 0.1614, 0.6614, 0.3578], ["Br", "4c", 0, 0, 0]], "relaxed_in": "r²SCAN+rVV10", "starting_structure": "a calculated one from the Open Quantum Materials Database"}, "ground_state": {"method": "r²SCAN+rVV10", "program": "dft", "energy_above_hull_meV_per_atom": 0, "magnetic_order": "none"}, "notes_on_the_results": {"notes": ["The second strongest line, at 226 cm⁻¹, is 86% as strong as the strongest, so a small error could make them change places.", "The Born charges, as means over directions and each element's atoms, are 2.74 for Ba, 2.69 for In, −2.33 for Se and −1.58 for Br. A line's dipole needn't follow from the mean Born charges, since their principal values run from −2.99 to −1.95 for Se."]}, "run_times": {"this_property": ["r²SCAN+rVV10 finite-difference Γ-point phonons with their ground state (18 atoms, 32 k-points): 71 s on 16 vCPUs (AMD EPYC).", "r²SCAN DFPT permittivity and Born charges with their ground state (18 atoms, 32 k-points, further k-points of its own for the field's response): 26 s on 16 vCPUs (AMD EPYC).", "Together these used 26 vCPU-minutes."]}}